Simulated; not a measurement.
{"formula": "Li2W2O7", "space_group": "P-1", "property": "point defect", "of": {"defect": "N on O's site", "site": ["O", "2i", 0.0497, 0.1063, 0.6323]}, "method": {"name": "r²SCAN supercell at one k-point, searched from several starting structures in PBEsol, corrected for its size, and set against HSE06's band edges", "program": "VASP 6.6.1, with our DFT code for the band edges and the permittivity, and pydefect 0.10.1 for the correction", "known_error": "Twenty-four acceptors' levels were 0.26 eV from measured ones on average, and mostly too deep; formation energies were 0.5 eV off for Schottky and Frenkel pairs, nearly all in halides, and a like calculation of neutral oxygen vacancies was 0.8 eV off."}, "notes": ["The remaining notes are on the crystal's structure and ground state.", "In a wide-gap oxide of Ti, V, Nb, Ta, Mo or W, the gap in r²SCAN is typically 0 to 15% below the measured edge of absorption, by our tests."], "caution": "Some of these results are doubtful; see the notes after them.", "structure": {"cell": {"a": 5.06, "b": 7.049, "c": 8.33, "alpha": 69.66, "beta": 77.44, "gamma": 84.82}, "sites": [["Li", "2i", 0.3093, 0.2394, 0.4046], ["Li", "2i", 0.1409, 0.5024, 0.7666], ["W", "2i", 0.1873, 0.9507, 0.8354], ["W", "2i", 0.3017, 0.7466, 0.3221], ["O", "2i", 0.0497, 0.1063, 0.6323], ["O", "2i", 0.0799, 0.7118, 0.8679], ["O", "2i", 0.1801, 0.9144, 0.0749], ["O", "2i", 0.1789, 0.5217, 0.3201], ["O", "2i", 0.3553, 0.6868, 0.5362], ["O", "2i", 0.3529, 0.2522, 0.7999], ["O", "2i", 0.4607, 0.0623, 0.266]], "relaxed_in": "r²SCAN", "starting_structure": "a calculated one from the Materials Project"}, "values": {"host_band_gap_eV": 5.11, "stable_charges": [3, 2, 1, 0, -1], "transition_levels": [{"charges": "+3/+2", "above_valence_band_eV": 0.58, "below_conduction_band_eV": 4.53}, {"charges": "+2/+1", "above_valence_band_eV": 1.32, "below_conduction_band_eV": 3.79}, {"charges": "+1/0", "above_valence_band_eV": 1.56, "below_conduction_band_eV": 3.55}, {"charges": "0/-1", "above_valence_band_eV": 2.34, "below_conduction_band_eV": 2.77}], "formation_energy_with_fermi_level_at_valence_band_top_eV": {"+3": -0.17, "+2": 0.4, "+1": 1.73, "0": 3.29, "-1": 5.63}, "formation_energy_with_fermi_level_in_mid_gap_eV": 3.08, "growth_for_these_energies": {"favours_the_defect": "most", "chemical_potentials_from_elements_at_0_K_eV": {"N": -1.03, "O": -2.54}, "in_equilibrium_with": ["N₂ gas at 1000 K and 1 bar", "solid Li₂WO₄ from the Materials Project", "solid W₁₇O₄₇ from the Materials Project"]}, "unpaired_electrons": {"+3": 0, "+2": 1, "+1": 0, "0": 1, "-1": 0}, "capture_of_a_carrier": {"charge_before": 0, "captures": "electron", "zero_phonon_line_eV": 2.77, "relaxation_energy_eV": 1.2, "mean_phonon_energy_meV": 64, "huang_rhys_factor": 18.8, "classical_barrier_to_nonradiative_capture_eV": 0.51, "emission_peak_if_radiative_eV": 1.57, "emission_width_at_300_K_eV": 0.71}}, "ground_state": {"method": "r²SCAN", "program": "our DFT code", "energy_above_hull_meV_per_atom": 0, "magnetic_order": "none"}, "notes_on_the_results": {"notes": ["Charges from +3 to −1 were calculated, in a supercell of 88 atoms whose images lie 9.6 Å apart. There, at one mean-value k-point, away from Γ, VASP relaxed 18 defect structures with PBEsol, and then, with r²SCAN, the best at each charge that the defect held. A relaxation stops, often at its first step in the second functional, once it is predicted to gain under 4 meV more in the first or 8 meV in the second, and that gain is counted. One that runs out of steps may have up to 50 meV left. The size correction (after Kumagai and Oba) uses a static permittivity of 5.9 to 11.6 by axis. Of three sites it is on the one that is lowest at a charge of −1, by 0.29 and 0.54 eV in PBEsol. Its other charges were started only there, and on another site its levels may differ. Of the seven sites that O has, only three were calculated.", "Aligned by the mean electrostatic potential, HSE06's valence-band top lies 0.71 eV below r²SCAN's, and its conduction-band bottom 0.43 eV above r²SCAN's, whose gap is 3.96 eV with the supercell's settings. These values leave out spin–orbit coupling, which narrows the ground state's gap by 0.03 eV. Unless it is said below, a deep level stays put while those edges move, so its depth changes by that edge's shift.", "At a charge of −1, it has 2 W at 1.85 to 1.95 Å and 1 Li at 2.04 Å, where O had 2 W at 1.91 to 2.01 Å and 1 Li at 2.03 Å. At a charge of 0, with one unpaired electron and 61% of the atoms' spin on one N, it has 2 W at 1.97 to 2.06 Å and 1 Li at 2.08 Å, where O had 2 W at 1.91 to 2.01 Å and 1 Li at 2.03 Å. At a charge of +1, it has 1 O at 1.52 Å, 1 W at 1.96 Å and 1 Li at 2.16 Å, where O had 2 W at 1.91 to 2.01 Å and 1 Li at 2.03 Å (of which 1 W is now 2.22 Å away), and lies 0.5 Å off the site, and one O atom has moved 0.9 Å towards the defect's site. At a charge of +2, with one unpaired electron and 59% of the atoms' spin on one N, it has 1 O at 1.36 Å and 1 W at 2.04 Å, where O had 2 W at 1.91 to 2.01 Å and 1 Li at 2.03 Å (of which 1 Li is now 2.64 Å away and 1 W is now 2.27 Å away), and lies 0.7 Å off the site, and 2 Li atoms have moved 0.8 to 1.0 Å off their sites. At a charge of +3, it has 1 O at 1.26 Å and 1 W at 2.09 Å, where O had 2 W at 1.91 to 2.01 Å and 1 Li at 2.03 Å (of which 1 Li is now 3.50 Å away and 1 W is now 2.26 Å away), and lies 0.8 Å off the site, and one Li atom has moved 1.4 Å away from the defect's site.", "At a charge of 0 the defect can capture an electron from the conduction-band bottom, which frees 2.77 eV. The atoms then move, by 2.8 amu^½ Å in mass-weighted distance, and give 1.20 eV to phonons, so the emission peaks at 1.57 eV. Of that relaxation, 0.34 eV is the correction for the cell's size, mostly for the ions' polarisation beyond it. The motion and its forces are only those within the cell. By the forces that set off that motion, the phonons' mean energy is 64 meV, and so the Huang–Rhys factor is 19. That makes the band 0.65 eV wide at half its height in the cold, and 0.71 eV at 300 K. The two states' parabolas cross 0.51 eV up, which is the classical barrier to capture without light. Any error in HSE06's gap passes into these energies. Stiff modes rule the phonons' mean energy, so the Huang–Rhys factor is a lower bound. The electron is taken from its band's edge, though by this method it first traps itself in this crystal, by 0.77 eV, which would lower the zero-phonon line by as much. In our tests in GaN, this method's emission peaks were 0.15 to 0.9 eV too low.", "N₂ and O₂ are taken as no richer than at 1000 K and 1 bar, and all else is at 0 K. With the Fermi level less than 0.06 eV above the valence-band top its energy is below zero, so it would form until it had pushed the Fermi level back.", "The size correction reaches 1.6 eV, so the energy at a charge of +3 is less sure. The level (+3/+2) lies inside r²SCAN's own valence band, and would leave the gap if it moved with that edge to HSE06's. By this method, the last hole at a charge of +3 is bound hardly more deeply, if at all, than one that traps itself in the perfect crystal, which gains 0.91 eV with its self-interaction avoided. So it may belong or pass to the host, and that charge may not be stable. The charge +1 is stable by only 0.12 eV, which is within this method's error, so it may not be stable at all. Only the nearest neighbours are listed, so longer bonds may be left out. In such a compound of W, HSE06's gap may be too wide as well as too narrow, and the levels' depths err with it. The edges' error also passes into the formation energies of charged states, and of those with a shallow or localised carrier.", "The remaining notes are on the crystal's structure and ground state.", "The crystal's relaxation moved far from the starting structure."]}, "run_times": {"this_property": ["Our DFT code, r²SCAN single point (22 atoms, 45 k-points): 18 s on 4 vCPUs (AMD EPYC).", "Our DFT code, HSE06 single point with band energies (22 atoms, 24 k-points, bands at 4 k-points): 87 s on 16 vCPUs (AMD EPYC).", "Our DFT code, r²SCAN single point with band energies (22 atoms, 72 k-points, bands at 4 k-points): 10 s on 16 vCPUs (AMD EPYC).", "Our DFT code, r²SCAN DFPT Γ-point phonons, permittivity and Born charges with their ground state (22 atoms, 45 k-points, further k-points of its own for the field's response): 45 s on 16 vCPUs (AMD EPYC).", "pydefect, finite-size charge corrections, 21 runs: 2 to 4 s each on 4 vCPUs, summing to 56 s.", "Its runs, timed or not, include those on the perfect crystal, and any on an element, but not those behind its hull of competing phases."]}}